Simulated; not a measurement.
{"formula": "BaCeO2I", "space_group": "Cmcm", "property": "band gap", "method": {"name": "HSE06, without phonons or spin–orbit coupling", "program": "dft", "known_error": "We have no test on such magnets, and in our tests on 44 magnetic insulators of 3d metals HSE06 missed the measured gap by 0.7 eV on average."}, "notes": ["Spin–orbit coupling, which is left out, may narrow this gap.", "In our tests on 207 iodides, it took 0.2 eV off the gap in the median, and up to 0.5.", "Coordinates of k are in the reciprocal axes of the conventional cell.", "The remaining notes are on the crystal's structure and ground state.", "r²SCAN+U can choose the wrong magnetic order, or give one to a crystal that really has none."], "caution": "The crystal's structure or ground state is in some doubt; see the notes after the results.", "structure": {"cell": {"a": 6.178, "b": 14.094, "c": 6.062}, "sites": [["Ba", "4c", 0, 0.092, 0.25], ["Ce", "4c", 0, 0.4309, 0.25], ["O", "8e", 0.2721, 0, 0], ["I", "4c", 0, 0.7513, 0.25]], "relaxed_in": "r²SCAN+U (U = 1 eV on Ce)", "starting_structure": "a calculated one from the Alexandria database"}, "values": {"band_gap_eV": 2.56, "gap_type": "direct", "valence_top_at": "Γ", "conduction_bottom_at": "Γ", "least_direct_gap_eV": 2.56, "band_gap_with_spin_orbit_eV": null, "sizes_of_the_largest_moments_within_atomic_spheres_μB": {"Ce": 0.92}}, "ground_state": {"method": "r²SCAN+U", "program": "dft", "energy_above_hull_meV_per_atom": 33, "band_gap_eV": 1.35, "band_gap_with_spin_orbit_eV": 1.31, "magnetic_order": "antiferromagnetic", "kind_of_order_is_decided_in_this_method": false}, "notes_on_the_results": {"notes": ["The valence bands are as high at the zone-boundary point k = (0.5, 0.5, 0.5), to within 0.01 eV.", "HSE06 with spin–orbit coupling isn't set up here for magnets. The change that the coupling makes in r²SCAN+U would leave a gap of 2.52 eV, but what it does to this partly filled shell there needn't hold in HSE06.", "The remaining notes are on the crystal's structure and ground state.", "The magnetic order is undecided, since the lowest states are too close to rank with confidence.", "The gap depends on the order: in r²SCAN+U and on the same k-points, another state, with a net moment of 1.0 μB per formula unit, has a gap that is 0.07 eV narrower."]}, "run_times": {"this_property": ["HSE06 single point with band energies (10 atoms, 36 k-points, bands at 3 k-points, spin-polarised): 4.9 min on 16 vCPUs (Intel Xeon)."]}}